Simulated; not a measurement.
{"formula": "CaLa3Cu2", "space_group": "Pmc2_1", "property": "relaxed structure and formation energy", "method": {"name": "r²SCAN", "program": "dft", "known_error": "On alloys and other crystals with few anions or none in our tests, it missed measured formation enthalpies by 0.05 eV per atom and volumes by 1.5% on average. Its competing phases and elements may have used any of our builds. Put on one zero, their energies agreed within 0.13 meV per atom in nine of ten, but about one magnetic run in fifty ended in another state."}, "notes": ["A learned potential took the relaxation's first steps, and DFT finished it. No distortion of lower symmetry was looked for, except any that an order of spins or orbitals brings, so the crystal may be unstable against one.", "The hull is built from a list of measured and predicted phases of these elements, in the same method. Most of those were relaxed by a learned potential and then loosely by DFT, which in a few left the potential's cell as it was.", "In our tests the cohesive energies of 22 transition metals missed by 0.4 eV per atom on average, and a compound carries its elements' errors in proportion.", "The states at the Fermi level are averaged over about 0.1 eV.", "A label such as La1 counts that element's sites, in the structure's order.", "The formation energy is relative to fcc Ca, double hcp La and fcc Cu.", "Our list of phases has no other structure of this formula, so none was compared."], "values": {"formation_energy_eV_per_atom": -0.083, "energy_above_hull_meV_per_atom": 28, "cohesive_energy_eV_per_atom": 3.69, "band_gap_eV": 0.0, "states_at_fermi_level_per_eV_per_atom": 0.95, "unenhanced_sommerfeld_coefficient_mJ_per_K2_per_mol_of_atoms": 2.24, "density_g_per_cm3": 5.73, "volume_Å3_per_atom": 28.22, "magnetic_order": "none", "dimensions_of_bonding": 3, "is_polar": true, "nearest_neighbours_Å": {"La–Cu": 2.9, "Ca–Cu": 3.0}, "neighbours": {"Ca": "5 Cu (1 at 3.00, 2 at 3.24 and 2 at 3.72 Å) and 5 La (2 at 3.53, 1 at 3.63 and 2 at 3.69 Å)", "La1": "4 Cu (1 at 2.90, 1 at 2.92 and 2 at 3.20 Å), 6 La (2 at 3.55, 2 at 3.67 and 2 at 3.69 Å) and 1 Ca at 3.63 Å", "La2": "4 Cu (1 at 2.90, 1 at 2.96 and 2 at 3.13 Å), 4 La (1 at 3.46, 2 at 3.69 and 1 at 3.99 Å) and 4 Ca (2 at 3.53 and 2 at 3.69 Å)", "La3": "5 Cu (1 at 2.96, 2 at 3.20 and 2 at 3.84 Å), 8 La at 3.46 to 4.00 Å and 2 Ca at 3.97 Å", "Cu1": "8 La (6 at 2.90 to 3.20 and 2 at 3.84 Å) and 1 Ca at 3.00 Å", "Cu2": "5 La (1 at 2.90, 2 at 2.96 and 2 at 3.20 Å) and 4 Ca (2 at 3.24 and 2 at 3.72 Å)"}, "shortest_distances_of_other_pairs_Å": {"Ca–Ca": 3.91}, "lowest_mixture_of_other_formulas": [{"formula": "La2Cu", "space_group": "Pnma", "share_of_atoms": 0.5, "formation_energy_eV_per_atom": -0.115, "structure_is_by_analogy": true}, {"formula": "LaCu", "space_group": "Pnma", "share_of_atoms": 0.333, "formation_energy_eV_per_atom": -0.162, "structure_is_from": "the Materials Project"}, {"formula": "Ca", "share_of_atoms": 0.167}], "energy_above_that_mixture_meV_per_atom": 28}, "structure": {"cell": {"a": 5.093, "b": 9.082, "c": 7.32}, "sites": [["Ca", "2a", 0, 0.0757, 0], ["La", "2a", 0, 0.3454, 0.3652], ["La", "2b", 0.5, 0.1644, 0.653], ["La", "2b", 0.5, 0.4108, 0.0138], ["Cu", "2a", 0, 0.3439, 0.7615], ["Cu", "2b", 0.5, 0.1502, 0.2573]], "relaxed_in": "r²SCAN", "before_relaxation": {"source": "a calculated one from the Alexandria database", "space_group": "Pmc2_1", "cell": {"a": 5.078, "b": 9.139, "c": 7.347}, "sites": [["Ca", "2a", 0, 0.0751, 0], ["La", "2a", 0, 0.3407, 0.3662], ["La", "2b", 0.5, 0.1673, 0.6576], ["La", "2b", 0.5, 0.4156, 0.0188], ["Cu", "2a", 0, 0.3471, 0.766], ["Cu", "2b", 0.5, 0.1495, 0.2585]]}}, "notes_on_the_results": {"notes": ["No lower state came from starting with parallel or opposed spins."]}, "run_times": {"relaxation_and_ground_state": ["The learned potential PET-MAD, first guess at the structure, which DFT may not use (12 atoms): 10 s on 4 vCPUs (Intel Xeon).", "r²SCAN single point, 11 runs (12 atoms): from 26 s (96 k-points, light settings) to 84 s (96 k-points, spin-polarised, light settings) on 4 vCPUs (AMD EPYC), summing to 13 min.", "r²SCAN single point, 7 runs (12 atoms): from 21 s (280 k-points) to 29 s (96 k-points, spin-polarised, light settings) on 16 vCPUs (AMD EPYC), summing to 2.9 min.", "r²SCAN relaxation (12 atoms, 120 k-points, 7 steps): 28 s on 16 vCPUs (AMD EPYC).", "r²SCAN single point with band energies (12 atoms, 144 k-points, bands at 150 k-points): 30 s on 16 vCPUs (AMD EPYC).", "Together these used 1.9 vCPU-hours."]}}